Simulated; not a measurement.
{"formula": "PdAu2Sn6", "space_group": "C2/m", "property": "orbital make-up of the electronic states", "method": {"name": "r²SCAN, with Löwdin's projections of the states", "program": "our DFT code", "known_error": "In our tests on 61 crystals, our DFT code and VASP agreed within 0.05 eV on a centre and 1 point on a share nine times in ten, but another choice of orbitals often changes a share by 10 to 60% of itself, and typically moves a centre by 0.1 eV, or by 0.3 for an early metal's d and 0.7 for a metal's p."}, "notes": ["Our DFT code projects the states on free atoms' orbitals, made orthogonal by Löwdin's method, and our own script averages over energy, so counts and shares are approximate.", "A shell's centre is the mean energy of the middle 80% of its filled states, over all its element's atoms, and its marks are the means around their 10% and 90% points. Its count includes its share of the bonds, so a formally empty shell has one too.", "Energies are from the Fermi level, and states are counted down to −12 eV, or −17 for Sn 5s and Sn 5p. A shell may have gaps between its marks, so its centre is a mean and needn't be a level. Weight in a distant band can pull a mark far out, and the centre too.", "Densities of states are of both spins, and are converged to about 5%, except beside narrow peaks and in dips. Those at the Fermi level are averaged over about 0.1 eV, so beside a steep edge they take in its tail.", "The rest of the states lies in shells that aren't named, such as most elements' outer s, or in no orbital, as between the atoms. Most metals' empty p shells aren't projected on, so their neighbours' counts and shares take in part of that weight.", "These states are calculated without spin–orbit coupling, which would split Au 5d and Sn 5p.", "The remaining notes are on the crystal's structure and ground state.", "r²SCAN puts grey tin, the reference for Sn, about 0.1 eV per atom too far below white tin, the metal (against the real difference in Mehl et al., arXiv:2010.07168). So a metal's formation energy can be about 0.1 eV too high for each Sn atom, as our fit to measured intermetallics also finds, with a wide scatter. That changes its energy above the hull only where elemental Sn is a competing phase."], "values": {"filled_shells": {"Pd 4d": {"electrons_per_atom": 9.3, "centre_eV": -3.74, "lower_mark_eV": -5.4, "upper_mark_eV": -2.2}, "Au 5d": {"electrons_per_atom": 9.6, "centre_eV": -5.31, "lower_mark_eV": -6.5, "upper_mark_eV": -3.9}, "Sn 5s": {"electrons_per_atom": 1.6, "centre_eV": -7.24, "lower_mark_eV": -10.0, "upper_mark_eV": -2.0}, "Sn 5p": {"electrons_per_atom": 2.5, "centre_eV": -3.38, "lower_mark_eV": -7.6, "upper_mark_eV": -0.7}}, "states_at_the_fermi_level_per_eV_per_atom": 0.34, "mean_states_per_eV_per_atom_in_ranges_from_the_fermi_level": {"−1.5 to 0 eV": 0.4, "−0.3 to 0 eV": 0.34, "0 to 0.3 eV": 0.4, "0 to 1.5 eV": 0.43}, "shares_at_the_fermi_level_percent": {"Sn 5p": 65, "Sn 5s": 15, "Pd 4d": 7, "Au 5d": 5, "the rest": 7}, "states_at_the_fermi_level_per_eV_per_atom_of_its_element": {"Pd 4d": 0.23, "Au 5d": 0.077, "Sn 5s": 0.079, "Sn 5p": 0.33}}, "structure": {"cell": {"a": 13.288, "b": 4.896, "c": 9.402, "beta": 129.89}, "sites": [["Pd", "2a", 0, 0, 0], ["Au", "4i", 0.1521, 0, 0.5794], ["Sn", "4i", 0.0718, 0, 0.7864], ["Sn", "4i", 0.2327, 0, 0.3604], ["Sn", "4i", 0.3736, 0, 0.9785]], "relaxed_in": "r²SCAN", "starting_structure": "a calculated one from the Alexandria database"}, "ground_state": {"method": "r²SCAN", "program": "our DFT code", "energy_above_hull_meV_per_atom": 104, "magnetic_order": "none"}, "notes_on_the_results": {"notes": ["Within 1.5 eV of the Fermi level the density of states, per eV and atom and averaged over about 0.1 eV, is highest (0.50) at +1.35 eV. Within 1.5 eV of the Fermi level it is lowest (0.32) at −0.05 eV."]}, "run_times": {"this_property": ["Our DFT code, r²SCAN single point with density of states (9 atoms, 8×8×8 k-mesh, 15×15×15 k-mesh for the density of states): 73 s on 16 vCPUs (AMD EPYC)."]}}